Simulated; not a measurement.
{"formula": "La2GeS", "space_group": "R-3m", "property": "Bader charges", "method": {"name": "r²SCAN+rVV10, with Bader's analysis of the density", "program": "our DFT code", "known_error": "In our tests on over 100 crystals, our DFT code's and VASP's mean charges of an element differed by 0.01 e in the median, and by about 0.3 e at most, in perchlorates, where our DFT code's match a calculation with all the electrons."}, "notes": ["A Bader charge is not an oxidation state: in a salt it's usually smaller, and in an alloy it also counts how the atoms share the space.", "Our own script averages the atoms' charges, and gives any maximum of the density on a bond between two like atoms of a non-metal or metalloid to those atoms.", "Electrons between the atoms, as in an electride, count as an atom's unless the density has a maximum there."], "structure": {"cell": {"a": 4.318, "c": 20.967}, "sites": [["La", "6c", 0, 0, 0.2501], ["Ge", "3a", 0, 0, 0], ["S", "3b", 0, 0, 0.5]], "relaxed_in": "r²SCAN+rVV10", "starting_structure": "a calculated one from the Alexandria database"}, "values": {"mean_charges_e": {"La": 1.61, "Ge": -1.79, "S": -1.43}, "mean_basin_volumes_Å3": {"La": 23.4, "Ge": 35.5, "S": 30.5}}, "ground_state": {"method": "r²SCAN+rVV10", "program": "our DFT code", "energy_above_hull_meV_per_atom": 37, "magnetic_order": "none"}, "notes_on_the_results": {"notes": ["The remaining notes are on the crystal's structure and ground state.", "The crystal lies 37 meV per atom above another structure of this formula, one from Alexandria in space group I4_1/amd."]}, "run_times": {"this_property": ["Our DFT code, r²SCAN+rVV10 single point with Bader charges (4 atoms, 2,048 k-points): 24 s on 4 vCPUs (Intel Xeon)."]}}